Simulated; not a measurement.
{"formula": "TlCoInCl6", "space_group": "C2", "property": "band gap", "method": {"name": "HSE06, without phonons or spin–orbit coupling, but for the values that name the coupling", "program": "dft", "known_error": "In our tests on 44 magnetic insulators of 3d metals, HSE06 missed the measured gap, mostly an edge of absorption, by 0.7 eV on average, and was usually too wide."}, "notes": ["Whether the gap is direct is judged in the zone of the magnetic cell, which is twice as large as the crystal's primitive cell and folds its bands.", "Excitations within a partly filled d shell can absorb light far below this gap.", "That is with the moments along c, and is only an estimate, since a magnet's band edges may be other states in the two methods.", "The remaining notes are on the crystal's structure and ground state.", "The crystal's structure is within 0.1 Å of space group P312.", "r²SCAN+U+rVV10 can choose the wrong magnetic order, or give one to a crystal that really has none.", "With a U, an order of the d orbitals can distort a crystal far more than it really does."], "caution": "The crystal's structure or ground state is in some doubt; see the notes after the results.", "structure": {"cell": {"a": 6.426, "b": 11.189, "c": 6.962, "beta": 90.16}, "sites": [["Tl", "2a", 0, 0, 0], ["Co", "2b", 0, 0.6666, 0.5], ["In", "2b", 0, 0.3336, 0.5], ["Cl", "4c", 0.1243, 0.5042, 0.7078], ["Cl", "4c", 0.1774, 0.813, 0.7042], ["Cl", "4c", 0.1904, 0.1826, 0.705]], "relaxed_in": "r²SCAN+U+rVV10 (U = 2.3 eV on Co)", "starting_structure": "a calculated one from the Alexandria database"}, "values": {"band_gap_eV": 3.76, "gap_type": "indirect, but nearly direct", "least_direct_gap_eV": 3.78, "band_gap_with_spin_orbit_eV": 3.74, "sizes_of_the_largest_moments_within_atomic_spheres_μB": {"Co": 2.69}}, "ground_state": {"method": "r²SCAN+U+rVV10", "program": "dft", "energy_above_hull_meV_per_atom": 24, "band_gap_eV": 2.88, "band_gap_with_spin_orbit_eV": 2.87, "magnetic_order": "antiferromagnetic", "kind_of_order_is_decided_in_this_method": false}, "notes_on_the_results": {"notes": ["The gap with spin–orbit coupling is HSE06's, less the 0.02 eV that the coupling takes from the gap in r²SCAN+U+rVV10 on this structure.", "The remaining notes are on the crystal's structure and ground state.", "The crystal's relaxation began in space group P312 with 9 atoms in the primitive cell, and didn't keep that symmetry.", "The magnetic order is undecided, since the lowest states are too close to rank with confidence.", "The gap depends on the order: in r²SCAN+U+rVV10 and on the same k-points, another state, with a net moment of 3.0 μB per formula unit, has a gap that is 0.18 eV narrower."]}, "run_times": {"this_property": ["HSE06 single point with band energies (18 atoms, 18 k-points, bands at 9 k-points, spin-polarised): 2.2 min on 32 vCPUs (Intel Xeon)."]}}